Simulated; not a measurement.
{"formula": "Na2AuNpO6", "space_group": "C2/m", "property": "Mössbauer parameters", "of": {"nucleus": "197Au"}, "method": {"name": "r²SCAN", "program": "dft", "known_error": "Those of linear gold(I) were 11 to 38% too small, and those of square-planar gold(III) up to 1.9 mm/s off, most of all where the measured one is near zero."}, "notes": ["Spin–orbit coupling is left out, which can move the gradients at and beside Au and Np. In our tests it moved some heavy elements' by next to nothing, and Bi's in Bi₂Se₃ by over half.", "The remaining notes are on the crystal's structure and ground state.", "Where empty 5f levels set the gap, that in r²SCAN can be far narrower than a hybrid functional's, and we haven't tested it against measurement."], "values": {"sites": {"Au": {"isomer_shift_mm_per_s": null, "quadrupole_splitting_mm_per_s": 1.47, "Vzz_1e21_V_per_m2": 13.7, "asymmetry": 0.29, "Vzz_axis": "at 89° to its shortest bond (to O)"}}}, "structure": {"cell": {"a": 11.115, "b": 5.623, "c": 5.058, "beta": 116.31}, "sites": [["Na", "4i", 0.2448, 0, 0.6817], ["Au", "2a", 0, 0, 0], ["Np", "2d", 0, 0.5, 0.5], ["O", "4i", 0.3342, 0, 0.1845], ["O", "8j", 0.0798, 0.2399, 0.3169]], "relaxed_in": "r²SCAN", "starting_structure": "a calculated one from the Alexandria database"}, "ground_state": {"method": "r²SCAN", "program": "dft", "energy_above_hull_meV_per_atom": 31, "magnetic_order": "none"}, "notes_on_the_results": {"notes": ["The parameters are for atoms at rest. Velocities are for the γ ray of 77.3 keV. The splitting has the sign of eQVzz, for the ground level's tabulated quadrupole moment Q of +547 mb (Stone, IAEA, INDC(NDS)-0833, 2021).", "At Au the isomer shift comes out as +1.46 mm/s.", "By Löwdin's projections in the DFT code, Au's d orbitals hold 8.95 electrons, and dxy + dx²−y² − (dxz + dyz)/2 − dz² is −0.70, with z along the axis of Vzz. These counts move charge from anions to cations, so they compare only between sites with like neighbours, and to about 0.03 electron. A positive imbalance makes Vzz more positive, but uneven p orbitals, which aren't counted, often outweigh it.", "The isomer shift is against a source in Pt, from the density at the nucleus by a straight line that is fitted to the measured shifts of 12 sites. It misses those by nearly a fifth of their range, so the shift isn't given as a value."]}, "run_times": {"this_property": ["r²SCAN single point with electric field gradients (10 atoms, 256 k-points): 34 s on 4 vCPUs (Intel Xeon).", "r²SCAN single point (10 atoms, 256 k-points): 36 s on 4 vCPUs (Intel Xeon).", "Together these used 4.7 vCPU-minutes."]}}